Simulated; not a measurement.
{"formula": "TaVGe", "space_group": "P4/nmm", "property": "magnetic moments under pressure", "method": {"name": "r²SCAN, from cells of slightly less and more volume with the shape and atoms relaxed, at 0 K", "program": "dft", "known_error": "In our tests of r²SCAN on three strongly magnetic metals, the net moment's fall with pressure was within 12% of the measured one in two of them, but three times too small in YFe₂, and in 29 crystals whose d ln m/d ln V was 1 or more, another meta-GGA found no magnetic order in half, and typically differed by a factor of two in the rest."}, "notes": ["The values leave out spin–orbit coupling."], "caution": "Some of these results are doubtful; see the notes after them.", "values": {"log_moment_slope_with_log_volume": 15.8, "hydrostatic_bulk_modulus_GPa": 195}, "structure": {"origin_choice": 2, "cell": {"a": 3.587, "c": 7.069}, "sites": [["Ta", "2c", 0.25, 0.25, 0.3632], ["V", "2a", 0.75, 0.25, 0], ["Ge", "2c", 0.25, 0.25, 0.7425]], "relaxed_in": "r²SCAN", "starting_structure": "a calculated one from the Open Quantum Materials Database"}, "ground_state": {"method": "r²SCAN", "program": "dft", "energy_above_hull_meV_per_atom": 43, "magnetic_order": "antiferromagnetic", "kind_of_order_is_decided_in_this_method": false}, "notes_on_the_results": {"notes": ["With 2% less and more volume (steps of 0.02 in ln V), and the shape and atoms relaxed, in the same magnetic order, the pressure changes by +4.09 and −3.71 GPa, which is a bulk modulus of 195 GPa. Each 1% of volume changes a by 0.35% and c by 0.30%.", "The integral of the spin density's size, which is 0.18 μB per atom, changes by −33.82% when squeezed and by +29.40% when stretched, so d ln m/d ln V is 15.81.", "In this method a strain lowers the structure's energy, so it is mechanically unstable, and these results are for it with its symmetry kept.", "The remaining notes are on the crystal's structure and ground state.", "The crystal lies 43 meV per atom above another structure of this formula, one built by analogy with a form of TaFeGe, in space group Pnma.", "The magnetic order is undecided, since the lowest states are too close to rank with confidence. Only some starts reach its moments, and DFT often gives such a metal moments that the real one lacks, so this one's may not be real."]}, "run_times": {"this_property": ["r²SCAN relaxation in a fixed cell, 6 runs (6 atoms, 968 k-points, spin-polarised): from 15 s (1 step) to 29 s (4 steps) on 16 vCPUs (AMD EPYC), summing to 2.3 min."]}}